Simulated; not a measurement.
{"formula": "C5H11CuNO7S", "space_group": "P2_1", "property": "band gap", "method": {"name": "HSE06, without phonons or spin–orbit coupling", "program": "dft", "known_error": "In our tests on nine magnetic oxides of copper, HSE06's gap was always wider than the measured one, by 1.4 eV on average."}, "notes": ["Whether the gap is direct is judged in the zone of the magnetic cell, which is twice as large as the crystal's primitive cell and folds its bands.", "Excitations within a partly filled d shell can absorb light far below this gap.", "The remaining notes are on the crystal's structure and ground state.", "r²SCAN binds monovalent Cu in oxides too weakly against divalent Cu and the metal, by about 0.1 eV for each Cu atom in our test against measurement. So it makes Cu₂O unstable against CuO and Cu, though the real one is stable.", "r²SCAN+rVV10 can choose the wrong magnetic order, or give one to a crystal that really has none."], "values": {"band_gap_eV": 3.4, "gap_type": "direct", "least_direct_gap_eV": 3.4, "sizes_of_the_largest_moments_within_atomic_spheres_μB": {"Cu": 0.76}}, "structure": {"cell": {"a": 5.051, "b": 9.686, "c": 9.773, "beta": 103.14}, "sites": [["N", "2a", 0.1673, -0.0002, 0.2549], ["H", "2a", 0.0512, 0.9467, 0.0423], ["H", "2a", 0.3336, 0.6543, 0.2695], ["H", "2a", 0.2033, 0.3439, 0.2119], ["H", "2a", 0.1851, 0.105, 0.7632], ["H", "2a", 0.3359, 0.9458, 0.2434], ["H", "2a", 0.1944, 0.6393, 0.3974], ["H", "2a", 0.3531, 0.9603, 0.6299], ["H", "2a", 0.3925, 0.2254, 0.1322], ["H", "2a", 0.4159, 0.0199, 0.8637], ["H", "2a", 0.4664, 0.1338, 0.3644], ["H", "2a", 0.4718, 0.3739, 0.463], ["Cu", "2a", 0.0132, 0.891, 0.3932], ["C", "2a", 0.0331, 0.5029, 0.8806], ["C", "2a", 0.0916, 0.1887, 0.4141], ["C", "2a", 0.2217, 0.2361, 0.1826], ["C", "2a", 0.2529, 0.1391, 0.3087], ["C", "2a", 0.3034, 0.4398, 0.8712], ["O", "2a", 0.0946, 0.6168, 0.5599], ["O", "2a", 0.1692, 0.3045, 0.4721], ["O", "2a", 0.1678, 0.6741, 0.3014], ["O", "2a", 0.3163, 0.3812, 0.7555], ["O", "2a", 0.3534, 0.9189, 0.5367], ["O", "2a", 0.3589, 0.0582, 0.7683], ["O", "2a", 0.5, 0.4494, 0.9728], ["S", "2a", 0.0949, 0.6836, 0.9341]], "relaxed_in": "r²SCAN+rVV10", "starting_structure": "a measured one from the Crystallography Open Database"}, "ground_state": {"method": "r²SCAN+rVV10", "program": "dft", "energy_above_hull_meV_per_atom": 146, "band_gap_eV": 1.61, "magnetic_order": "antiferromagnetic"}, "run_times": {"this_property": ["HSE06 single point with band energies (104 atoms, 8 k-points, bands at 4 k-points, spin-polarised): 3.4 min on 32 vCPUs (AMD EPYC)."]}}